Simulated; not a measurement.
{"material": "amorphous Si₆₉Ge₃₁ oxide", "family": "silicate glasses and oxynitrides", "design": {"base": "Si", "second": "Ge", "second_percent": 31, "third": null, "third_percent": 0, "fourth": null, "fourth_percent": 0, "nitrogen": 0}, "nominal_atomic_percent": {"Ge": 10.33, "O": 66.67, "Si": 23.0}, "method": "One cell of this glass, which learned potentials quenched from the melt and DFT then relaxed. One cell's values scatter about the glass's. Springs kept the hot anions from pairing. So fast a quench leaves more disorder than a real glass has, and the composition may really crystallise or unmix. VASP then calculated the cells in r²SCAN+rVV10 at one k-point, without spin. A cell counts as relaxed if no force is over 0.15 eV/Å. A learned potential proposes how the ions follow a strain or a field, and directions in which it slides are pinned. That can leave one cell's modulus a fifth too high. The moduli are Voigt's averages, an upper bound. Neighbours are counted within 1.32 times the cation's usual distance to its three nearest anions, and their means are over the cations. The mean bond length averages each kind of bond's median. The formation energy is from the elements' crystals and molecules, whose runs had their own cutoff and k-meshes, with no correction. The electrons' responses are plain r²SCAN's. The spectrum is of independent electrons on a finer mesh, with the empty bands raised by HSE06's shift. Tauc's line is fitted where α is 30,000 to 100,000 per cm, and no gap is given where it ends well below the cells' lowest transitions. The index is at 633 nm, from ε∞ in a finite field, with that spectrum's dispersion.", "check_against_measurements": {"summary": "Against measurements on dense films and bulk glasses of oxides and oxynitrides, this method's mean error, and its root-mean-square error in a change, were: density 1% low and 5% (45 cases); Young's modulus 18% low and 21% (29 cases); index 1% high and 3% (34 cases); dielectric constant κ 3% low and 37% (76 cases); Tauc gap 13% low and 23% (31 cases, and 1 with no value). Over amorphous materials of all sorts, they were 1% high and 2% for 50 bond lengths, and 1% high and 13% for 53 coordination numbers. No formation energy or thermal conductivity was compared.", "properties": {"density": {"bar": "met", "least_change_taken_as_resolved": "12%"}, "Young's modulus": {"bar": "missed, with an error in a change of 21% (23% among films), against a bar of 11% and 64% for predicting no change", "least_change_taken_as_resolved": "26%"}, "refractive index": {"bar": "missed, with an error in a change of 4.1% among films, against a bar of 3.5% and 19% for predicting no change", "least_change_taken_as_resolved": "7%"}, "dielectric constant κ": {"bar": "missed, with an error in a change of 37% (45% among films), against a bar of 15% and 90% for predicting no change", "least_change_taken_as_resolved": "45%"}, "Tauc gap": {"bar": "missed, with an error in a change of 23%, against a bar of 9% and 39% for predicting no change", "least_change_taken_as_resolved": "26%"}, "mean bond length": {"bar": "missed, with an error in a change of 2.7% among films, against a bar of 2% and 22% for predicting no change", "least_change_taken_as_resolved": "4%"}, "mean coordination number": {"bar": "missed, with an error in a change of 13% (15% among films), against a bar of 10% and 69% for predicting no change", "least_change_taken_as_resolved": "17%"}}}, "atoms_in_the_cell": {"Ge": 10, "O": 66, "Si": 23}, "density_g_per_cm3": 2.811, "mean_coordination": 4.0, "mean_bond_length_angstrom": 1.662, "formation_energy_ev_per_atom": -2.578, "failures": ["It gave no elastic constants. They came out unstable, which this method's noise can cause."], "structure_from_the_learned_potential": {"cubic_cell_side_angstrom": 11.325, "positions_angstrom": {"Ge": [[4.274, 3.107, 4.357], [6.979, 10.879, 2.392], [8.424, 4.32, 3.412], [8.291, 0.673, 11.193], [6.609, 4.508, 5.78], [10.805, 4.084, 2.445], [10.162, 8.629, 10.411], [6.313, 4.816, 1.174], [8.708, 6.031, 10.943], [11.134, 0.391, 6.17]], "O": [[6.05, 7.104, 8.051], [9.556, 2.963, 3.068], [3.893, 11.154, 1.479], [1.567, 6.993, 3.57], [1.104, 4.471, 3.017], [2.487, 5.685, 7.939], [0.734, 0.973, 0.352], [4.622, 9.289, 8.061], [3.383, 2.03, 10.676], [4.658, 7.242, 3.191], [8.335, 10.516, 3.414], [1.513, 1.256, 8.963], [8.029, 4.951, 0.797], [1.747, 5.59, 10.391], [3.885, 4.778, 4.007], [1.497, 9.92, 1.334], [0.873, 3.654, 7.689], [11.169, 6.128, 7.984], [5.412, 3.531, 0.422], [7.854, 1.35, 9.65], [3.179, 2.247, 5.421], [3.73, 8.536, 0.953], [7.292, 0.896, 1.305], [10.935, 2.676, 9.786], [9.695, 5.443, 2.847], [5.48, 6.35, 0.902], [5.653, 11.272, 3.428], [8.934, 7.733, 0.028], [9.726, 8.306, 8.743], [4.139, 11.091, 6.139], [10.713, 10.201, 10.936], [5.892, 6.015, 5.225], [10.577, 9.334, 4.181], [3.885, 7.147, 9.575], [6.424, 9.604, 1.292], [2.988, 6.039, 1.594], [4.323, 2.156, 2.879], [0.439, 6.222, 1.275], [10.763, 10.107, 6.707], [4.017, 4.491, 9.75], [1.128, 5.619, 5.788], [9.613, 1.571, 0.425], [3.411, 6.943, 5.449], [6.607, 4.582, 7.517], [10.715, 1.551, 7.377], [8.558, 6.241, 7.58], [5.75, 3.078, 5.292], [10.582, 10.967, 2.138], [10.326, 5.519, 10.521], [5.554, 2.381, 9.358], [0.378, 7.795, 10.54], [1.537, 0.35, 6.062], [3.808, 0.456, 8.569], [6.721, 4.369, 2.852], [6.026, 8.581, 10.202], [10.317, 0.585, 4.632], [8.226, 4.418, 5.145], [5.831, 11.202, 10.432], [11.296, 3.499, 0.874], [6.188, 0.173, 7.85], [3.019, 0.103, 3.883], [7.405, 5.719, 9.817], [8.168, 10.245, 10.807], [2.787, 10.648, 10.582], [1.186, 8.326, 5.752], [10.03, 7.687, 6.168]], "Si": [[0.232, 10.819, 0.867], [6.32, 0.966, 9.267], [2.822, 0.763, 9.79], [1.819, 6.961, 5.166], [3.01, 10.008, 0.75], [6.575, 9.846, 11.011], [4.696, 10.846, 7.623], [1.048, 5.228, 7.358], [11.017, 2.194, 11.318], [4.224, 0.519, 2.888], [5.109, 8.038, 8.967], [9.939, 10.703, 3.586], [4.494, 6.245, 4.47], [4.572, 3.125, 10.405], [3.058, 5.75, 9.442], [9.905, 7.098, 7.658], [2.963, 0.625, 5.417], [7.137, 5.928, 8.244], [0.389, 2.292, 8.43], [4.218, 7.109, 1.63], [1.577, 5.91, 2.384], [10.985, 8.874, 5.675], [0.401, 6.245, 10.981]]}}, "structure_relaxed_by_dft": {"cubic_cell_side_angstrom": 11.278, "positions_angstrom": {"Ge": [[4.24, 3.111, 4.33], [6.924, 10.818, 2.375], [8.4, 4.275, 3.424], [8.279, 0.669, 11.139], [6.587, 4.445, 5.791], [10.792, 4.084, 2.472], [10.088, 8.615, 10.387], [6.294, 4.762, 1.191], [8.668, 5.997, 10.939], [11.021, 0.401, 6.156]], "O": [[6.015, 7.037, 7.998], [9.557, 2.934, 3.082], [3.881, 11.128, 1.431], [1.606, 7.007, 3.55], [1.143, 4.466, 3.047], [2.496, 5.634, 7.893], [0.745, 0.989, 0.365], [4.617, 9.25, 7.979], [3.355, 2.02, 10.6], [4.685, 7.229, 3.187], [8.276, 10.42, 3.387], [1.478, 1.225, 8.898], [8.017, 4.88, 0.826], [1.744, 5.574, 10.349], [3.873, 4.79, 4.0], [1.498, 9.88, 1.332], [0.867, 3.625, 7.613], [11.139, 6.103, 7.959], [5.392, 3.48, 0.432], [7.854, 1.322, 9.577], [3.114, 2.263, 5.377], [3.738, 8.502, 0.939], [7.265, 0.885, 1.294], [10.922, 2.713, 9.758], [9.659, 5.43, 2.877], [5.496, 6.314, 0.898], [5.6, 11.236, 3.409], [8.886, 7.702, 0.08], [9.645, 8.256, 8.725], [4.079, 11.054, 6.069], [10.674, 10.191, 10.881], [5.907, 5.974, 5.228], [10.539, 9.303, 4.175], [3.852, 7.142, 9.522], [6.38, 9.543, 1.269], [3.015, 6.008, 1.59], [4.29, 2.177, 2.84], [0.454, 6.204, 1.29], [10.687, 10.066, 6.71], [4.029, 4.489, 9.719], [1.135, 5.617, 5.743], [9.569, 1.616, 0.423], [3.431, 6.952, 5.449], [6.572, 4.505, 7.531], [10.605, 1.559, 7.367], [8.522, 6.17, 7.566], [5.702, 3.033, 5.29], [10.527, 10.936, 2.133], [10.281, 5.489, 10.493], [5.546, 2.369, 9.306], [0.36, 7.78, 10.506], [1.471, 0.367, 6.014], [3.792, 0.455, 8.502], [6.686, 4.312, 2.874], [6.013, 8.533, 10.126], [10.194, 0.589, 4.626], [8.209, 4.337, 5.164], [5.824, 11.145, 10.352], [0.014, 3.512, 0.898], [6.164, 0.186, 7.759], [2.955, 0.133, 3.822], [7.354, 5.697, 9.817], [8.159, 10.18, 10.753], [2.767, 10.585, 10.505], [1.187, 8.316, 5.756], [9.974, 7.646, 6.15]], "Si": [[0.237, 10.788, 0.872], [6.315, 0.958, 9.189], [2.797, 0.749, 9.719], [1.838, 6.966, 5.15], [3.004, 9.962, 0.726], [6.558, 9.79, 10.944], [4.672, 10.808, 7.539], [1.05, 5.202, 7.307], [10.989, 2.219, 0.009], [4.181, 0.541, 2.846], [5.087, 8.001, 8.895], [9.871, 10.654, 3.572], [4.513, 6.242, 4.473], [4.561, 3.103, 10.355], [3.052, 5.729, 9.4], [9.855, 7.05, 7.64], [2.895, 0.641, 5.363], [7.102, 5.865, 8.236], [0.368, 2.29, 8.386], [4.241, 7.086, 1.625], [1.607, 5.895, 2.386], [10.929, 8.84, 5.673], [0.4, 6.229, 10.945]]}}, "run_times": ["melt and quench on the learned potential PET-MAD-S 1.6, 2 runs (99 atoms): 3,506 to 3,688 s each on 4 vCPUs (Intel Xeon).", "r²SCAN+rVV10 relaxation in VASP, 6 runs (99 to 102 atoms): 552 to 1,271 s each on 16 vCPUs (AMD EPYC, Intel Xeon).", "r²SCAN response to a field in VASP, 4 runs (99 to 102 atoms): 1,110 to 2,840 s each on 16 vCPUs (AMD EPYC, Intel Xeon).", "r²SCAN response to a field in VASP (again, by damped steps, as the Born charges had missed their sum rule), 3 runs (99 atoms): 1,234 to 3,696 s each on 16 vCPUs (AMD EPYC).", "r²SCAN+rVV10 force constants in VASP, 4 runs (99 to 102 atoms): 1,093 to 1,314 s each on 16 vCPUs (AMD EPYC, Intel Xeon).", "r²SCAN+rVV10 elastic constants in VASP, 5 runs (99 to 102 atoms): 1,538 to 2,593 s each on 16 vCPUs (AMD EPYC, Intel Xeon).", "HSE06 levels in VASP, 4 runs (99 to 102 atoms): 191 to 420 s each on 16 vCPUs (AMD EPYC, Intel Xeon).", "r²SCAN optical spectrum in VASP, 4 runs (99 to 102 atoms): 524 to 1,480 s each on 16 vCPUs (AMD EPYC, Intel Xeon).", "melt and quench on the learned potential PET-MAD-S 1.6 (with VASP's single points, to correct its pressure), 4 runs (99 to 102 atoms): 5,595 to 6,265 s each on 4 vCPUs (AMD EPYC).", "r²SCAN+rVV10 elastic constants in VASP, with no result: 1,798 s on 16 vCPUs (AMD EPYC)."]}